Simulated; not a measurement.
{"series": "Binding of H₂PO₄⁻, to give M(III) with 3 × phosphate, at a net charge of 0", "what_changes": "the element M", "about": "These values are gathered from the members' own records, and the series may have further members that aren't given here. A pair of members is compared in the methods that have both. The methods disagree on it if two put it in opposite orders, each by more than any stated margin, and it's otherwise too close to tell if one is within that margin. Signs are counted likewise. A percentage is null where the mean size is within the margin. Agreement between methods doesn't show that they're right.", "quantities": [{"quantity": "log₁₀ K of binding, with 12 outer waters", "methods_and_checks": ["Single points in def2-TZVPD and SMD water, with any CCSD(T) in a local approximation (DLPNO) and near its basis limit, on B3LYP-D4's structures and vibrations of the lowest forms that a learned potential proposed, at 25 °C. Any CCSD(T) has ωB97M-V's outer waters. All methods share their arrangements, which scatter by about 6 kJ/mol a solute, so small differences between members may be chance. Against 553 binding constants that were measured, or follow from measured constants, ωB97M-V's values with 12 outer waters were 2.5 powers of ten off on average (50% of their mean size), with a mean error of +1.8. The other methods' average misses were: PBE0-D3(BJ) 3.3, r²SCAN-D4 2.9, CCSD(T) 2.5 (on 131). Between like-charged cases that differ only in the ion or the ligand, the 2741 changes were off by 67% of their measured mean size, and 92% of the 1754 of a power of ten or more had the right sign. Within one oxidation state, the 2708 changes were off by 67% of their measured mean size, and 92% of the 1736 of a power of ten or more had the right sign. The check of ωB97M-V, whose marks were 2 powers of ten, 50% and 85%, was missed."], "members": [{"member": "Ga", "note": "[Ga(H₂PO₄)₂(H₂O)₄]⁺ + H₂PO₄⁻ ⇌ [Ga(H₂PO₄)₃(H₂O)₃] + H₂O. Its record lists a doubt.", "ωB97M-V": 0.8, "PBE0-D3(BJ)": 1.9, "r²SCAN-D4": 0.3}, {"member": "Ru", "note": "[Ru(H₂PO₄)₂(H₂O)₄]⁺ + H₂PO₄⁻ ⇌ [Ru(H₂PO₄)₃(H₂O)₃] + H₂O.", "ωB97M-V": -1.8, "PBE0-D3(BJ)": -1.4, "r²SCAN-D4": -2.4}, {"member": "In", "note": "[In(H₂PO₄)₂(H₂O)₄]⁺ + H₂PO₄⁻ ⇌ [In(H₂PO₄)₃(H₂O)₃] + H₂O.", "ωB97M-V": 0.5, "PBE0-D3(BJ)": -0.4, "r²SCAN-D4": -1.2}], "agreement": {"margin": 0.5, "all methods": {"on_each_member's_sign": {"agree": 1, "disagree": 0, "too_close_to_tell": 2}, "on_each_pair's_order": {"agree": 2, "disagree": 0, "too_close_to_tell": 1}}, "PBE0-D3(BJ) against ωB97M-V": {"on_each_member's_sign": {"agree": 2, "disagree": 0, "too_close_to_tell": 1}, "on_each_pair's_order": {"agree": 2, "disagree": 0, "too_close_to_tell": 1}, "mean_difference": 0.2, "mean_absolute_difference_as_percent_of_the_mean_size": 77.4, "mean_absolute_difference_in_changes_between_members_as_percent_of_their_mean_size": 76.9}, "r²SCAN-D4 against ωB97M-V": {"on_each_member's_sign": {"agree": 1, "disagree": 0, "too_close_to_tell": 2}, "on_each_pair's_order": {"agree": 2, "disagree": 0, "too_close_to_tell": 1}, "mean_difference": -0.933, "mean_absolute_difference_as_percent_of_the_mean_size": 90.3, "mean_absolute_difference_in_changes_between_members_as_percent_of_their_mean_size": 46.2}}}, {"quantity": "log₁₀ K of binding, with no outer waters", "methods_and_checks": ["Single points in def2-TZVPD and SMD water, with any CCSD(T) in a local approximation (DLPNO) and near its basis limit, on B3LYP-D4's structures and vibrations of the lowest forms that a learned potential proposed, at 25 °C. Each species' form was chosen by ωB97M-V, allowing for outer waters, and so needn't be its lowest without them, or in another method. Against 553 binding constants that were measured, or follow from measured constants, ωB97M-V's values with no outer waters were 9.3 powers of ten off on average (185% of their mean size), with a mean error of +9.3. The other methods' average misses were: PBE0-D3(BJ) 10.0, r²SCAN-D4 10.1, LC-ωPBE-D3(BJ) 10.4, CCSD(T) 9.1 (on 188). Between like-charged cases that differ only in the ion or the ligand, the 2741 changes were off by 121% of their measured mean size, and 93% of the 1754 of a power of ten or more had the right sign. Within one oxidation state, the 2708 changes were off by 120% of their measured mean size, and 93% of the 1736 of a power of ten or more had the right sign. The check of ωB97M-V, whose marks were 2 powers of ten, 50% and 85%, was missed."], "members": [{"member": "Ga", "note": "[Ga(H₂PO₄)₂(H₂O)₄]⁺ + H₂PO₄⁻ ⇌ [Ga(H₂PO₄)₃(H₂O)₃] + H₂O. Its record lists a doubt.", "ωB97M-V": 9.0, "PBE0-D3(BJ)": 10.1, "r²SCAN-D4": 9.8, "LC-ωPBE-D3(BJ)": 9.7}, {"member": "Ru", "note": "[Ru(H₂PO₄)₂(H₂O)₄]⁺ + H₂PO₄⁻ ⇌ [Ru(H₂PO₄)₃(H₂O)₃] + H₂O.", "ωB97M-V": 7.8, "PBE0-D3(BJ)": 8.1, "r²SCAN-D4": 8.3, "LC-ωPBE-D3(BJ)": 8.0}, {"member": "In", "note": "[In(H₂PO₄)₂(H₂O)₄]⁺ + H₂PO₄⁻ ⇌ [In(H₂PO₄)₃(H₂O)₃] + H₂O.", "ωB97M-V": 9.5, "PBE0-D3(BJ)": 10.1, "r²SCAN-D4": 10.2, "LC-ωPBE-D3(BJ)": 10.1}, {"member": "Ce", "note": "[Ce(H₂PO₄)₂(H₂O)₆]⁺ + H₂PO₄⁻ ⇌ [Ce(H₂PO₄)₃(H₂O)₆].", "ωB97M-V": 3.9, "PBE0-D3(BJ)": 4.1, "r²SCAN-D4": 4.9, "LC-ωPBE-D3(BJ)": 3.5}], "agreement": {"margin": 0.5, "all methods": {"on_each_member's_sign": {"agree": 4, "disagree": 0}, "on_each_pair's_order": {"agree": 5, "disagree": 0, "too_close_to_tell": 1}}, "PBE0-D3(BJ) against ωB97M-V": {"on_each_member's_sign": {"agree": 4, "disagree": 0}, "on_each_pair's_order": {"agree": 5, "disagree": 0, "too_close_to_tell": 1}, "mean_difference": 0.55, "mean_absolute_difference_as_percent_of_the_mean_size": 7.3, "mean_absolute_difference_in_changes_between_members_as_percent_of_their_mean_size": 16.7}, "r²SCAN-D4 against ωB97M-V": {"on_each_member's_sign": {"agree": 4, "disagree": 0}, "on_each_pair's_order": {"agree": 5, "disagree": 0, "too_close_to_tell": 1}, "mean_difference": 0.75, "mean_absolute_difference_as_percent_of_the_mean_size": 9.9, "mean_absolute_difference_in_changes_between_members_as_percent_of_their_mean_size": 8.9}, "LC-ωPBE-D3(BJ) against ωB97M-V": {"on_each_member's_sign": {"agree": 4, "disagree": 0}, "on_each_pair's_order": {"agree": 5, "disagree": 0, "too_close_to_tell": 1}, "mean_difference": 0.275, "mean_absolute_difference_as_percent_of_the_mean_size": 6.3, "mean_absolute_difference_in_changes_between_members_as_percent_of_their_mean_size": 20.6}}}, {"quantity": "the product's shortest bond from the centre to that ligand, in Å", "methods_and_checks": ["B3LYP-D4 in C-PCM water, with no outer waters. Each species' form was chosen by ωB97M-V, allowing for outer waters, and so needn't be its lowest without them, or in another method."], "members": [{"member": "Ga", "note": "In [Ga(H₂PO₄)₃(H₂O)₃].", "B3LYP-D4": 1.929}, {"member": "Ru", "note": "In [Ru(H₂PO₄)₃(H₂O)₃].", "B3LYP-D4": 2.01}, {"member": "In", "note": "In [In(H₂PO₄)₃(H₂O)₃].", "B3LYP-D4": 2.127}, {"member": "Ce", "note": "In [Ce(H₂PO₄)₃(H₂O)₆].", "B3LYP-D4": 2.454}]}]}